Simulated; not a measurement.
{"material": "amorphous Hf₆₈Ba₁₉Al₁₃ oxynitride with 31% N", "nominal_atomic_percent": {"Al": 5.18, "Ba": 7.57, "Hf": 27.08, "N": 18.65, "O": 41.52}, "how_its_cells_were_made": "The learned potential PET-MAD-S 1.6 cooled 6 melts of about 101 atoms (starting temperature 4400 to 4500 K) at 97 to 99 K/ps, with its pressure corrected to DFT's, to 45% of their starting temperature, and then to 300 K in a few ps. VASP, in r²SCAN+rVV10 without spin, then relaxed each glass's atoms and volume at 0 K. Springs kept the hot anions from pairing. So fast a quench leaves more disorder than a real glass has, and the composition may really crystallise or unmix.", "cell": "Number 3 of 6. One cell's values scatter about the glass's.", "atoms_in_the_cell": {"Al": 6, "Ba": 7, "Hf": 26, "N": 18, "O": 41}, "structure": {"method": "A learned potential's quench, last relaxed in r²SCAN+rVV10 by our DFT code.", "cubic_cell_side_angstrom": 11.209, "positions_angstrom": {"Al": [[9.06, 3.48, 9.89], [8.45, 5.4, 7.83], [7.6, 9.55, 3.26], [2.32, 0.97, 8.17], [5.57, 0.48, 8.23], [8.77, 7.44, 5.73]], "Ba": [[10.18, 1.77, 7.09], [9.72, 1.65, 2.87], [5.75, 7.12, 6.16], [1.99, 3.08, 2.28], [11.01, 9.81, 4.79], [3.03, 7.53, 9.62], [5.79, 9.32, 11.11]], "Hf": [[9.55, 7.05, 10.41], [3.1, 8.77, 3.25], [10.67, 5.27, 4.75], [0.33, 9.88, 8.95], [4.32, 2.63, 10.07], [6.68, 1.1, 4.92], [9.75, 9.73, 0.88], [8.38, 9.32, 8.66], [4.35, 5.7, 1.23], [6.62, 5.93, 10.22], [4.78, 0.49, 2.28], [2.81, 9.19, 6.47], [7.82, 6.8, 2.42], [10.65, 5.47, 1.67], [1.28, 4.61, 10.2], [6.43, 3.34, 1.32], [7.44, 1.1, 10.56], [7.92, 4.18, 4.44], [0.51, 6.65, 7.33], [2.7, 1.14, 5.16], [1.85, 10.56, 0.98], [6.17, 3.56, 7.82], [0.1, 1.71, 10.56], [2.45, 6.03, 4.37], [2.7, 4.18, 6.95], [4.94, 3.78, 4.34]], "N": [[5.3, 4.16, 10.94], [1.81, 5.46, 8.47], [1.11, 5.23, 5.91], [11.14, 0.14, 0.79], [0.8, 0.68, 9.06], [9.45, 7.4, 1.27], [6.99, 2.72, 3.34], [3.67, 6.82, 2.84], [6.61, 5.52, 8.21], [5.77, 1.37, 0.72], [6.25, 1.98, 9.11], [0.77, 5.51, 3.17], [7.63, 7.74, 9.87], [1.27, 8.51, 7.72], [9.13, 5.27, 3.12], [10.09, 9.01, 10.08], [2.25, 7.89, 5.0], [4.19, 3.58, 8.25]], "O": [[2.17, 11.08, 6.76], [10.49, 7.26, 5.54], [8.5, 3.64, 8.14], [9.33, 1.58, 9.83], [5.02, 6.96, 11.02], [0.1, 6.06, 10.97], [2.97, 0.94, 1.5], [9.8, 3.47, 5.03], [6.4, 10.83, 3.5], [8.03, 8.33, 7.01], [8.47, 5.69, 6.02], [4.55, 3.94, 2.39], [9.94, 6.34, 8.26], [6.33, 5.39, 4.14], [1.06, 1.04, 4.2], [4.02, 9.87, 1.77], [6.84, 10.65, 9.01], [6.7, 5.55, 1.34], [2.03, 2.27, 6.98], [8.07, 2.89, 0.23], [2.13, 2.71, 10.52], [4.0, 5.26, 5.64], [9.97, 10.27, 7.7], [7.98, 8.07, 4.28], [6.38, 3.15, 5.83], [2.64, 5.29, 0.37], [11.01, 3.55, 1.07], [4.56, 1.58, 4.02], [9.21, 10.13, 2.84], [8.54, 0.74, 5.18], [4.27, 8.61, 7.55], [8.57, 5.16, 10.33], [3.9, 0.65, 8.91], [2.96, 3.25, 4.82], [1.9, 9.61, 10.5], [3.37, 10.34, 4.6], [1.36, 9.27, 2.42], [6.87, 8.54, 2.04], [8.14, 10.62, 0.25], [10.84, 3.55, 9.61], [5.62, 0.51, 6.51]]}}, "density": {"method": "The volume that VASP's r²SCAN+rVV10 gave after the learned potential's quench.", "known_error": "It was 4% from the measured density (root mean square) in 45 oxide glasses and dense films.", "g_per_cm3": 7.87}, "thermal_conductivity": {"method": "Calculated by the harmonic theory of Allen and Feldman, in r²SCAN+rVV10 without spin, by our plane-wave PAW DFT code. That relaxed the cell's atoms again at its volume, to 0.003 eV/Å, and found its force constants by perturbation theory, at 500 eV and Γ. They were interpolated to 4×4×4 wavevectors, with the long-ranged forces of the Born charges. A mode's diffusivity sums its couplings to the others by the heat flux, and we gave that sum's delta function a Gaussian's standard deviation of 1.1 meV, which is four spacings of the lower half of the modes. The modes have Bose–Einstein statistics, and the structure is frozen at every temperature. Anharmonicity, the long free paths of sound waves, any electrons' heat and a film's interfaces are left out.", "known_error": "It usually reads low, and it failed its check on films. For about 55 bulk oxide glasses at room temperature, it gave a median 0.8 of the measured value, and 0.65 to 1.1 for eight in ten. About a quarter of those were measured as diffusivities, which we multiplied by our own heat capacities. For 19 oxide and nitride films the median was 0.8 too, but that range was 0.5 to 1.6, and it predicted the changes between one laboratory's films no better than assuming none. In–Zn and In–Ga–Zn oxides read 0.45 to 0.75, and no oxide of Hf or Zr could be checked. Other temperatures are nearly unchecked, and the cold values can be much lower still, as Si₃N₄'s was at 100 K.", "at_300_k_w_per_m_k": 0.647, "along_x_y_and_z_at_300_k_w_per_m_k": [0.61, 0.662, 0.668], "by_temperature_w_per_m_k": {"100 K": 0.347, "150 K": 0.456, "200 K": 0.539, "250 K": 0.601, "300 K": 0.647, "400 K": 0.705, "500 K": 0.738, "600 K": 0.759}}, "dielectric_response": {"method": "Perturbation theory in r²SCAN+rVV10 by our DFT code, on a shifted 2×2×2 mesh, with the ions' part from the harmonic modes at Γ. One soft mode can dominate that part in a cell.", "known_error": "These weren't themselves checked against measurements. In 356 oxide cells both constants were a median 2% above those of a method in VASP, whose static constant erred by about 25% against measured oxides. That one was 1.6 to 1.8 times too high for five of nine films with much La or Zr, and only 0.4 to 0.6 of the four highest measured constants, those of Nb₂O₅, SrTa₂O₆, LaLuO₃ and a bismuth borate.", "electronic_dielectric_constant": 4.57, "static_dielectric_constant": 17.1, "mean_born_charges_e": {"Al": 2.93, "Ba": 2.83, "Hf": 4.54, "N": -3.11, "O": -2.42}}, "run_times": ["r²SCAN+rVV10 relaxation, perturbation theory with a field and Allen–Feldman sums in our DFT code (98 atoms): 858 s on 16 vCPUs (AMD EPYC)."]}